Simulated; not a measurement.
{"what": "The passage of one Ar atom from the gas through graphene with a ten-atom hole (two fused rings) whose 8 rim atoms each carry one H.", "series": ["Gases through graphene with a ten-atom hole (two fused rings) whose 8 rim atoms each carry one H (the gas changes)", "Ar through openings in graphene (the opening changes)", "Ar through sheets with a ten-atom hole (two fused rings) whose 8 rim atoms each carry one H (the sheet changes)"], "method": "Plane-wave PAW DFT in VASP 6.6.1, with Gaussian smearing of 0.05 eV, and a correction of the energy for the cell's dipole. Structures, and every value that names no other method, are from r²SCAN+rVV10 on a shifted 2×2 k-mesh, at its own lattice constant. Structures, paths and vibrations are on quicker settings (450 eV, coarser grids and softer datasets), and the values under energies are single points at 500 eV. At each minimum and top the next lower total moment was tried too. So was the next higher, if the free guest and the empty sheet have that much, if moments were opposed, or if the gap for turning a spin was under 1.2 eV. Where a low-lying state had two or more unpaired electrons on separate atoms, one start with those opposed was tried as well. The values of HSE06+D3(BJ), rev-vdW-DF2, RPBE+D3(0) are single points at those structures, from r²SCAN+rVV10's lowest spin state and any of another total within 0.4 eV, and not their own minima or saddles. D3 is added by the library dftd3, with no three-body term. Each value under energies includes the change that r²SCAN+rVV10 gave on a shifted 4×4 k-mesh. The periodic cell is neutral, with one guest, and the sheet free-standing, with no substrate or field. Spin is collinear, with no spin–orbit coupling. Energies are static, with no zero-point or thermal terms, except where they say so.", "search": "The learned potential PET-MAD-S 1.6 proposed the structures. It relaxed the gas from 36 random places and turns within the sheet, each at a fixed height and within 3.3 Å of the defect's middle, and from ten above it. From 2 of the lowest of those in which the gas and the sheet stayed whole, it pulled the gas out to both sides, which gave 2 whole ways through. r²SCAN+rVV10 followed the lowest from end to end, by our own optimiser: each image was relaxed across the path, with a spring to its proposed place, and the saddles of any highest humps were then converged with no spring. A saddle's order was tested only in the gas's own vibrations. Minima were relaxed in r²SCAN+rVV10 with every atom free and the cell fixed. No way was tried on which the gas comes out in pieces or changes atoms with the sheet, and reactions weren't searched for, so a lower route or minimum may exist.", "lab_check": "This kind missed four of its five marks against measurements, in r²SCAN+rVV10, one of them only for want of two rates. The barriers out of bilayer silica's cage for Ar, Kr and Xe are 1% under, 11% over and 22% over those that we infer from release temperatures on Ru (Zhong et al., Adv. Funct. Mater. 29, 1806583), so their rise from Ar to Xe is 57% too steep. Ten wells on graphene are 19% deeper in all than values scaled from graphite's, and neon's twice as deep. Three wells' heights are within 4%. Of twelve measured limits on rates through perfect sheets, ten are met, and for two we have no rate. We found no measured barrier for a known vacancy, boundary or hole, so those are unchecked.", "known_errors": "The search can miss a lower path or minimum. Eight random cases were searched again, harder and from another seed: seven gave the same within 2 meV, and one a top 16% higher. In cells 1.8 times as large, three cases on graphene and h-BN had tops and wells within 7%. The other functionals are at the main one's lattice constant, so part of their spread is strain. In graphene and h-BN, RPBE gains about 0.8 eV for each Å by which the sheet's bonds lengthen in all, which can be most of a low barrier, and rev-vdW-DF2 a third of that. On the chalcogenides that turns the relaxations' noise into up to 0.01 eV, or all of helium's well. ", "definitions": "Energies count from the free, relaxed gas and the empty sheet, unless they say otherwise. The path runs from above the sheet to below it. A height is that of the gas's centre of mass over the sheet's middle plane, as that lies about the opening. A well is a minimum in which the gas is whole, and none of its atoms lies within 1.2 times their covalent radii's sum of one of the sheet's. A minimum that fails that test counts as bonded, but for a noble gas's. The energy that is simply called the well's is that of the lowest before the path's first hump, or where the faces are alike, of any deeper one after its last, whose mirror image would come first. One within the opening is any between the first and last humps, and can lie outside the sheet. The contacts are the shortest, and the tightest for the atoms' covalent radii, and needn't be whole shells. An element's widening is the mean move, away from the gas and within the sheet's plane, of its atom that is nearest to the gas and any up to 0.3 Å further.", "empty_sheet": {"cell": "C86H8", "lattice_constant_A": 2.456, "faces_are_alike": true, "widest_straight_channel_radius_to_the_nuclei_A": 2.15, "buckling_A": 0.02, "cell_moment_muB": 0, "about": "This is the lowest form that was found from starts near the plain cut. One whose atoms have hopped to other sites could be lower.", "largest_move_as_the_opening_relaxed_A": 0.33}, "free_gas": {"moment_muB": 0}, "energies": {"top_over_the_free_gas_eV": {"r²SCAN+rVV10": 0.273, "HSE06+D3(BJ)": 0.397, "rev-vdW-DF2": 0.214, "RPBE+D3(0)": 0.03}, "well_over_the_free_gas_eV": {"r²SCAN+rVV10": -0.121, "HSE06+D3(BJ)": -0.111, "rev-vdW-DF2": -0.104, "RPBE+D3(0)": -0.117}, "top_over_the_well_eV": {"r²SCAN+rVV10": 0.39, "HSE06+D3(BJ)": 0.51, "rev-vdW-DF2": 0.32, "RPBE+D3(0)": 0.15}}, "agreement": {"top_over_the_free_gas": "The 4 functionals span 0.37 eV (134% of r²SCAN+rVV10's value), and agree on the sign.", "well_over_the_free_gas": "The 4 functionals span 0.017 eV (14% of r²SCAN+rVV10's value), and agree on the sign.", "note": "At the top the sheet's bonds are 0.41 Å longer in all than when it is empty. By a fit across our cases, that alone lowers RPBE+D3(0)'s value by about 0.3 eV, as the sheet isn't at its own lattice constant, so the spread here isn't that of the fully relaxed methods."}, "the_gas's_vibrations_per_cm": {"about": "Harmonic, with the sheet held still, and negative where imaginary. Those under about 100 are within the noise.", "at_the_top": [97, 156], "along_the_path": 12}, "what_zero_point_energy_would_add_to_the_top_eV": 0.016, "rates": {"about": "Passages a second through one opening, from the gas at 1 bar, by harmonic transition-state theory with no tunnelling: the prefactor times exp(−top/kT). The prefactor has the ideal gas's free energy, and its vibrations and zero-point energy, free and at the top, with the sheet held still and soft or imaginary modes taken as at least 50 cm⁻¹. It counts one saddle, however many alike there are, and assumes that the opening is empty, so it's rough, by a factor of ten or more. A method whose rate would exceed that at which the gas arrives at the channel is left out.", "at_25_C": {"the_gas's_entropy_J_per_mol_K": 155, "log10_of_arrivals_per_s": 8.5, "log10_of_the_prefactor_per_s": 6.2, "log10_of_the_rate_per_s": {"r²SCAN+rVV10": 1.6, "HSE06+D3(BJ)": -0.5, "rev-vdW-DF2": 2.6, "RPBE+D3(0)": 5.7}, "spread_in_decades": 6.2}, "at_400_C": {"the_gas's_entropy_J_per_mol_K": 172, "log10_of_arrivals_per_s": 8.4, "log10_of_the_prefactor_per_s": 6.4, "log10_of_the_rate_per_s": {"r²SCAN+rVV10": 4.4, "HSE06+D3(BJ)": 3.4, "rev-vdW-DF2": 4.8, "RPBE+D3(0)": 6.2}, "spread_in_decades": 2.7}}, "well_before_the_top": {"height_A": 2.17, "from_the_axis_A": 0.15, "closest_contacts_A": ["Ar to H 3.06", "Ar to H 3.08", "Ar to H 3.12", "Ar to H 3.14", "Ar to C 3.75", "Ar to C 3.80"], "bader_charge_e": 0.0, "largest_move_of_a_sheet_atom_A": 0.2, "cell_moment_muB": 0}, "top_of_the_path": {"height_A": 0.0, "from_the_axis_A": 0.0, "closest_contacts_A": ["Ar to H 2.50", "Ar to H 2.51", "Ar to H 2.51", "Ar to H 2.51", "Ar to C 3.29", "Ar to C 3.30"], "bader_charge_e": 0.0, "widening_A": {"H": 0.12, "C": 0.07}, "largest_move_of_a_sheet_atom_A": 1.08, "cell_moment_muB": 0, "energy_of_deforming_the_sheet_alone_eV": 0.18}, "path": {"about": "In r²SCAN+rVV10 on the quicker settings and the coarser mesh, with the smearing's entropy. Here energies count from the first image, in which the gas is already near the sheet, at about -0.08 eV from the free gas. The images include the saddles that were climbed. The others are only roughly relaxed, on springs, and can lie a few per cent over those. Of two humps that mirror each other only one was climbed.", "images_height_A": [3.01, 2.49, 1.97, 1.49, 1.01, 0.5, 0.0, -0.52, -1.02, -1.5, -1.97, -2.48, -3.01], "images_eV": [0.0, -0.03, -0.04, 0.02, 0.15, 0.28, 0.33, 0.28, 0.14, 0.02, -0.04, -0.03, 0.0], "saddles": [{"height_A": 0.0, "eV": 0.33}]}, "structures": {"about": "Cartesian positions in Å, from r²SCAN+rVV10, of the guest and then of 30 of the sheet's atoms about its way.", "cell": [[14.736, 8.508, 0.0], [-14.736, 8.508, 0.0], [0.0, 0.0, 14.0]], "empty": ["C 3.09 -1.78 -0.01", "C 3.11 -0.38 -0.01", "C 4.28 0.34 -0.01", "C -3.09 1.78 0.01", "C -1.88 2.50 0.01", "C -1.85 3.88 0.00", "C -0.60 4.61 0.00", "C 0.62 3.96 0.00", "C 3.12 2.51 0.00", "C 4.29 1.79 0.00", "C 1.84 4.62 0.00", "C 3.09 3.90 0.00", "C -3.09 -3.90 0.00", "C -1.84 -4.62 0.00", "C -0.62 -3.96 0.00", "C 0.60 -4.61 0.00", "C 1.85 -3.88 0.00", "C 1.88 -2.50 -0.01", "C -4.29 -1.79 0.00", "C -3.12 -2.51 0.00", "C -4.28 -0.34 0.01", "C -3.11 0.38 0.01", "H -0.62 -2.88 0.00", "H -2.19 -1.97 0.01", "H -2.14 -0.12 0.01", "H -0.97 1.91 0.01", "H 0.62 2.88 0.00", "H 2.19 1.97 0.00", "H 2.14 0.12 -0.01", "H 0.97 -1.91 -0.01"], "well_before_the_top": ["Ar 0.07 -0.13 2.13", "C 3.09 -1.78 -0.13", "C 3.11 -0.38 -0.14", "C 4.28 0.34 -0.08", "C -3.09 1.78 0.04", "C -1.89 2.50 0.04", "C -1.85 3.88 0.05", "C -0.60 4.61 0.04", "C 0.62 3.96 0.05", "C 3.12 2.51 -0.02", "C 4.29 1.79 -0.05", "C 1.84 4.62 0.03", "C 3.09 3.90 0.01", "C -3.09 -3.90 0.02", "C -1.84 -4.62 0.00", "C -0.62 -3.96 -0.02", "C 0.60 -4.61 -0.05", "C 1.85 -3.88 -0.08", "C 1.89 -2.50 -0.15", "C -4.29 -1.79 0.04", "C -3.12 -2.51 0.04", "C -4.28 -0.34 0.04", "C -3.11 0.38 0.04", "H -0.62 -2.88 -0.02", "H -2.19 -1.97 0.06", "H -2.15 -0.12 0.02", "H -0.97 1.91 0.03", "H 0.62 2.88 0.06", "H 2.19 1.97 -0.02", "H 2.15 0.12 -0.20", "H 0.97 -1.92 -0.21"], "top_of_the_path": ["Ar 0.00 0.00 0.00", "C 3.13 -1.81 -0.73", "C 3.17 -0.40 -0.82", "C 4.31 0.33 -0.53", "C -3.13 1.81 0.72", "C -1.93 2.54 0.81", "C -1.87 3.90 0.53", "C -0.61 4.61 0.37", "C 0.61 3.94 0.27", "C 3.11 2.50 -0.26", "C 4.30 1.78 -0.36", "C 1.83 4.60 0.09", "C 3.07 3.88 -0.08", "C -3.07 -3.88 0.08", "C -1.83 -4.60 -0.09", "C -0.61 -3.94 -0.27", "C 0.61 -4.61 -0.37", "C 1.87 -3.90 -0.53", "C 1.93 -2.54 -0.82", "C -4.30 -1.78 0.36", "C -3.11 -2.50 0.26", "C -4.31 -0.33 0.53", "C -3.17 0.40 0.81", "H -0.60 -2.86 -0.32", "H -2.18 -1.95 0.31", "H -2.26 -0.12 1.08", "H -1.03 2.01 1.08", "H 0.60 2.86 0.32", "H 2.18 1.95 -0.31", "H 2.26 0.12 -1.08", "H 1.03 -2.01 -1.08"]}, "run_times": ["r²SCAN+rVV10 relaxations of the perfect sheet's unit in VASP, at eight lattice constants (2 atoms): 292 s on 8 vCPUs (AMD EPYC).", "starting structures, relaxed by the learned potential PET-MAD-S 1.6, 2 runs (94 atoms): 113 to 251 s each on 4 vCPUs (AMD EPYC).", "r²SCAN+rVV10 relaxation in VASP, with any trials of other spin states, 7 runs (94 to 95 atoms): 1,177 to 9,699 s each on 16 vCPUs (AMD EPYC, Intel Xeon).", "a search for resting places and paths, by the learned potential PET-MAD-S 1.6 (95 atoms): 277 s on 8 vCPUs (Intel Xeon).", "r²SCAN+rVV10 relaxation of one image across its path, in VASP, 13 runs (95 atoms): 322 to 1,824 s each on 16 vCPUs (AMD EPYC, Intel Xeon).", "r²SCAN+rVV10 search for a saddle in VASP, with the guest's vibrations and any trials of other spin states there (95 atoms): 5,054 s on 16 vCPUs (AMD EPYC).", "single points in VASP, with any trials of other spin states, by r²SCAN+rVV10, rev-vdW-DF2, RPBE+D3(0), 3 runs (94 to 95 atoms): 5,256 to 10,741 s each on 16 vCPUs (AMD EPYC, Intel Xeon).", "single points in VASP, with any trials of other spin states, by r²SCAN+rVV10, HSE06+D3(BJ), 3 runs (94 to 95 atoms): 3,631 to 5,862 s each on 32 vCPUs (AMD EPYC).", "single points in VASP, with any trials of other spin states, by r²SCAN+rVV10 (94 atoms): 1,832 s on 16 vCPUs (AMD EPYC).", "single points in VASP, with any trials of other spin states, by r²SCAN+rVV10, rev-vdW-DF2, RPBE+D3(0) (1 atoms): 226 s on 8 vCPUs (Intel Xeon).", "single points in VASP, with any trials of other spin states, by r²SCAN+rVV10, HSE06+D3(BJ) (1 atoms): 173 s on 8 vCPUs (Intel Xeon).", "single points in VASP, with any trials of other spin states, by r²SCAN+rVV10 (1 atoms): 88 s on 8 vCPUs (AMD EPYC)."]}